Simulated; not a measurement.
{"formula": "Li2CdSnS4", "space_group": "Pmn2_1", "property": "point defect", "of": {"defect": "S vacancy", "site": ["S", "2a", 0, 0.6847, 0.63]}, "method": {"name": "DD-RSH-CAM supercell at one k-point, with the atoms held where r²SCAN left them after a search in PBEsol, and corrected for its size", "program": "VASP 6.6.1, with our DFT code for the band gap and the permittivities, and pydefect 0.10.1 for the correction", "known_error": "Seven anion vacancies' levels were 0.2 eV from measured ones on average."}, "notes": ["Only the nearest neighbours are listed, so longer bonds may be left out.", "The remaining notes are on the crystal's structure and ground state.", "The gap in r²SCAN is typically 20 to 30% too narrow, by our tests."], "values": {"host_band_gap_eV": 3.9, "stable_charges": [2, 0], "further_charges_may_be_stable": true, "transition_levels": [{"charges": "+2/0", "above_valence_band_eV": 1.75, "below_conduction_band_eV": 2.15}]}, "structure": {"cell": {"a": 8, "b": 6.988, "c": 6.536}, "sites": [["Li", "4b", 0.2482, 0.1684, 0], ["Cd", "2a", 0, 0.3419, 0.5], ["Sn", "2a", 0, 0.6698, 0.9977], ["S", "2a", 0, 0.3424, 0.1089], ["S", "2a", 0, 0.6847, 0.63], ["S", "4b", 0.2408, 0.8375, 0.1257]], "relaxed_in": "r²SCAN", "starting_structure": "a measured one from the Crystallography Open Database"}, "ground_state": {"method": "r²SCAN", "program": "our DFT code", "energy_above_hull_meV_per_atom": 0, "magnetic_order": "none"}, "notes_on_the_results": {"notes": ["Charges from +2 to −2 were calculated, in a supercell of 48 atoms whose images lie 9.6 Å apart. There, at one mean-value k-point, away from Γ, VASP relaxed 16 defect structures with PBEsol, and then, with r²SCAN, the best at each charge that the defect held. A relaxation stops, often at its first step in the second functional, once it is predicted to gain under 4 meV more in the first or 8 meV in the second, and that gain is counted. One that runs out of steps may have up to 50 meV left. The size correction (after Kumagai and Oba) uses a static permittivity of 6.5 to 8.2 by axis. Of three sites it is on the one that is lowest at a charge of +2, by 0.04 and 0.19 eV in PBEsol. Its other charges were started only there, and on another site its levels may differ.", "VASP then ran DD-RSH-CAM on five of the defect's structures and on the perfect cell, with the atoms held. Those are the states that were stable in r²SCAN or might become so, and the hybrid hasn't tested any other charge. The valence-band top is the perfect cell's highest level, moved by r²SCAN's step from its k-point to the true top, and the gap of 3.9 eV is DD-RSH-CAM's by our DFT code. These values leave out spin–orbit coupling, which narrows the ground state's gap by 0.02 eV. DD-RSH-CAM's share of exact exchange falls from 100% at short range to 22% at long range, which is the inverse of the crystal's electronic permittivity, and is half way between at 0.4 Å.", "As the Fermi level rises through the gap, the defect's charge goes from +2 to 0. (+2/0) lies 1.75 eV above the valence-band top and 2.15 eV below the conduction-band bottom. It takes more than one electron at once, but there the charge +1 lies 0.09 eV higher, so near that a negative U isn't shown. No negative state was found to be stable in the gap (though the crossing (0/−1) lies only 0.10 eV inside the conduction band).", "Counting from the valence-band top, the study from r²SCAN's energies, in HSE06's gap of 3.1 eV, has (+2/0) at 1.11 eV. That puts (+2/0) 1.95 eV below HSE06's conduction-band bottom.", "At a charge of +2, one Sn atom nearby moves 1.1 Å away from the site, and then has 3 S at 2.34 Å. At a charge of 0, its nearest Sn (at first 2.41 Å away) moves about 0.45 Å inwards, its 2 nearest Li (at first 2.42 Å away) move about 0.25 Å outwards, and its nearest Cd (at first 2.54 Å away) moves about 0.3 Å inwards."]}, "run_times": {"this_property": ["Our DFT code, r²SCAN DFPT permittivity and Born charges with their ground state (16 atoms, 48 k-points, further k-points of its own for the field's response): 51 s on 16 vCPUs (AMD EPYC).", "Our DFT code, RPA@r²SCAN dielectric matrix at one q-point with its ground state (16 atoms, 2 k-points, 1,524 empty bands, 150 eV screening cutoff): 48 s on 16 vCPUs (Intel Xeon).", "Our DFT code, DD-RSH-CAM single point (16 atoms, 36 k-points): 97 s on 16 vCPUs (AMD EPYC).", "Our DFT code, r²SCAN single point (16 atoms, 36 k-points): 12 s on 4 vCPUs (Intel Xeon 6975P-C).", "Our DFT code, HSE06 single point (16 atoms, 36 k-points): 82 s on 16 vCPUs (AMD EPYC).", "Our DFT code, r²SCAN single point with band energies (16 atoms, 54 k-points, bands at 4 k-points): 20 s on 4 vCPUs (AMD EPYC).", "Our DFT code, r²SCAN DFPT Γ-point phonons, permittivity and Born charges with their ground state (16 atoms, 48 k-points, further k-points of its own for the field's response): 93 s on 16 vCPUs (Intel Xeon).", "pydefect, finite-size charge corrections, 20 runs: 2 to 3 s each on 4 vCPUs, summing to 42 s.", "Its runs, timed or not, include those on the perfect crystal, and the semilocal search for the defect's structures."]}}